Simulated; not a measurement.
{"formula": "CaAsP", "space_group": "C2", "property": "Bader charges", "method": {"name": "r²SCAN, with Bader's analysis of the density", "program": "our DFT code", "known_error": "In our tests on over 100 crystals, our DFT code's and VASP's mean charges of an element differed by 0.01 e in the median, and by about 0.3 e at most, in perchlorates, where our DFT code's match a calculation with all the electrons."}, "notes": ["A Bader charge is not an oxidation state: in a salt it's usually smaller, and in an alloy it also counts how the atoms share the space.", "Our own script averages the atoms' charges, and gives any maximum of the density on a bond between two like atoms of a non-metal or metalloid to those atoms."], "values": {"mean_charges_e": {"Ca": 1.42, "As": -0.65, "P": -0.77}, "mean_basin_volumes_Å3": {"Ca": 14.5, "As": 27.7, "P": 26.5}}, "structure": {"cell": {"a": 5.519, "b": 9.567, "c": 5.728, "beta": 114.66}, "sites": [["Ca", "2a", 0, 0, 0], ["Ca", "2b", 0, 0.265, 0.5], ["As", "4c", 0.0989, 0.5262, 0.2354], ["P", "4c", 0.0879, 0.7419, 0.7132]], "relaxed_in": "r²SCAN", "starting_structure": "a calculated one from the Alexandria database"}, "ground_state": {"method": "r²SCAN", "program": "our DFT code", "energy_above_hull_meV_per_atom": 60, "magnetic_order": "none"}, "notes_on_the_results": {"notes": ["The remaining notes are on the crystal's structure and ground state.", "At its size, the gap in r²SCAN is typically 20 to 40% too narrow, by our tests, and can be under half the real one."]}, "run_times": {"this_property": ["Our DFT code, r²SCAN single point with Bader charges (6 atoms, 294 k-points): 18 s on 4 vCPUs (AMD EPYC)."]}}